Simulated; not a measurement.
{"material": "amorphous Ge₃₈Se₃₄S₂₈", "nominal_atomic_percent": {"Ge": 38.0, "S": 28.0, "Se": 34.0}, "how_its_cells_were_made": "A learned potential (a NEP) cooled 6 melts of about 100 atoms (starting temperature 1200 K) at 0.7 K/ps, under 0.3 GPa, and another, PET-MAD, annealed them. VASP, in r²SCAN+rVV10 without spin, then relaxed each glass's atoms and volume at 0 K. The melts were cooled under a load, which was chosen to bring six trial glasses near their measured densities. So fast a quench leaves more disorder than a real glass has, and the composition may really crystallise or unmix.", "cell": "Number 4 of 6. One cell's values scatter about the glass's.", "atoms_in_the_cell": {"Ge": 38, "S": 28, "Se": 34}, "structure": {"method": "A learned potential's quench, last relaxed in r²SCAN+rVV10 by our DFT code.", "cubic_cell_side_angstrom": 14.032, "positions_angstrom": {"Ge": [[9.73, 13.21, 9.12], [10.68, 11.29, 12.17], [6.35, 13.77, 9.66], [3.5, 9.11, 10.44], [12.03, 2.01, 1.97], [3.27, 5.82, 3.39], [13.55, 13.69, 4.22], [14.0, 6.66, 4.89], [6.05, 0.93, 1.14], [8.98, 3.76, 11.46], [7.95, 10.63, 0.5], [11.16, 4.89, 0.01], [8.82, 2.61, 8.3], [3.13, 1.87, 8.86], [5.47, 8.41, 3.97], [0.42, 10.84, 12.06], [1.75, 13.87, 11.23], [6.69, 2.3, 9.58], [9.52, 1.64, 0.57], [1.96, 4.76, 10.14], [9.21, 4.25, 5.56], [7.24, 6.7, 3.96], [1.64, 2.92, 11.88], [8.77, 9.27, 5.52], [12.13, 8.2, 12.84], [13.09, 6.45, 11.45], [4.73, 5.52, 10.44], [8.31, 6.51, 7.97], [11.56, 11.87, 6.25], [7.13, 6.57, 10.22], [13.52, 5.9, 7.87], [13.86, 10.31, 4.07], [6.35, 9.12, 12.41], [5.95, 3.49, 2.75], [3.33, 12.27, 8.59], [2.81, 11.88, 4.98], [5.34, 11.75, 2.5], [1.23, 5.54, 0.38]], "S": [[9.13, 12.56, 11.2], [6.54, 11.29, 12.95], [0.11, 1.26, 11.57], [4.2, 8.41, 12.48], [3.68, 7.45, 4.88], [1.28, 6.31, 11.83], [7.19, 8.85, 10.38], [4.58, 0.06, 7.99], [4.9, 12.52, 4.55], [8.51, 2.14, 6.15], [7.56, 11.71, 2.45], [7.6, 5.02, 2.55], [2.03, 12.25, 12.75], [13.42, 10.61, 6.22], [6.68, 3.3, 11.55], [11.94, 14.02, 5.72], [1.63, 3.29, 0.02], [0.03, 4.07, 8.97], [9.85, 4.71, 7.99], [9.09, 3.85, 13.99], [1.35, 13.14, 9.16], [7.87, 13.19, 7.95], [9.99, 1.53, 2.77], [3.49, 1.3, 11.3], [8.88, 6.09, 11.52], [10.71, 9.2, 11.43], [13.88, 1.52, 3.05], [2.01, 10.37, 3.58]], "Se": [[10.94, 7.18, 0.57], [10.7, 1.35, 9.16], [11.32, 11.57, 8.54], [4.97, 3.66, 8.5], [12.23, 4.3, 12.01], [5.18, 3.05, 0.58], [9.66, 8.45, 7.55], [11.68, 1.17, 13.79], [4.37, 3.93, 4.38], [12.2, 5.52, 5.93], [12.28, 4.36, 1.99], [4.64, 11.24, 10.23], [1.13, 9.5, 10.22], [1.2, 7.23, 6.83], [1.63, 13.9, 5.3], [7.66, 8.29, 0.17], [6.94, 5.64, 6.14], [4.36, 13.31, 0.97], [4.69, 9.54, 2.01], [9.3, 7.81, 3.73], [13.83, 9.48, 13.92], [12.7, 12.39, 11.68], [10.24, 11.33, 0.45], [1.1, 4.94, 3.73], [3.68, 6.25, 1.15], [13.19, 8.21, 3.24], [2.98, 10.62, 6.97], [6.42, 9.59, 5.81], [9.72, 11.36, 4.87], [12.96, 12.0, 2.69], [6.8, 1.35, 3.35], [12.35, 7.29, 9.37], [7.83, 0.31, 13.7], [3.91, 7.44, 8.85]]}}, "density": {"method": "The volume that VASP's r²SCAN+rVV10 gave after the learned potential's quench.", "known_error": "It was about 4% under the measured density in 32 chalcogenide glasses and films.", "g_per_cm3": 3.81}, "thermal_conductivity": {"method": "Calculated by the harmonic theory of Allen and Feldman, in r²SCAN+rVV10 without spin, by our plane-wave PAW DFT code. That relaxed the cell's atoms again at its volume, to 0.003 eV/Å, and found its force constants by perturbation theory, at 300 eV and Γ. They were interpolated to 4×4×4 wavevectors, with the long-ranged forces of the Born charges. A mode's diffusivity sums its couplings to the others by the heat flux, and we gave that sum's delta function a Gaussian's standard deviation of 0.51 meV, which is four spacings of the lower half of the modes. The modes have Bose–Einstein statistics, and the structure is frozen at every temperature. Anharmonicity, the long free paths of sound waves, any electrons' heat and a film's interfaces are left out.", "known_error": "It usually reads low, and it failed its check on changes. For about 35 chalcogenide glasses and films at room temperature, it gave a median of about 0.75 of the measured value, and 0.6 to 1.15 for eight in ten. Most bulk selenides read about 0.7, as did Ge₂Sb₂Te₅, the best-measured film, while one laboratory's films and two Te-rich glasses mostly read high. It followed the changes among bulk Ge–Ga–Se glasses, but among like tellurides it did worse than assuming none. Other temperatures are unchecked, and many such glasses soften or crystallise below 600 K.", "at_300_k_w_per_m_k": 0.2, "along_x_y_and_z_at_300_k_w_per_m_k": [0.2, 0.23, 0.171], "by_temperature_w_per_m_k": {"100 K": 0.171, "150 K": 0.186, "200 K": 0.194, "250 K": 0.198, "300 K": 0.2, "400 K": 0.203, "500 K": 0.204, "600 K": 0.205}}, "dielectric_response": {"method": "Perturbation theory in r²SCAN+rVV10 by our DFT code, on one shifted k-point, with the ions' part from the harmonic modes at Γ. One soft mode can dominate that part in a cell.", "known_error": "These weren't checked against measurements, and defect levels in a quenched cell's gap can inflate them. In 99 chalcogenide cells the electronic constant was a median 6% above that of a method in VASP, and the static one 9%.", "electronic_dielectric_constant": 6.33, "static_dielectric_constant": 9.66, "mean_born_charges_e": {"Ge": 2.36, "S": -1.66, "Se": -1.27}}, "run_times": ["r²SCAN+rVV10 relaxation, perturbation theory with a field and Allen–Feldman sums in our DFT code (100 atoms): 756 s on 16 vCPUs (AMD EPYC)."]}